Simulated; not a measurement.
{"formula": "Sr2Pd3O8", "space_group": "C2/m", "property": "infrared spectrum", "method": {"name": "r²SCAN, from the harmonic vibrations at Γ and the Born charges", "program": "dft", "known_error": "In our tests of r²SCAN on 200 measured infrared and Raman lines of 41 crystals, half of the frequencies were within 1.6% and nine in ten within 7%, soft ones worst, but no intensity was compared with a measurement."}, "notes": ["By symmetry, the optical modes are 10Ag + 8Bg, seen in Raman spectra alone; and 7Au + 11Bu, seen in infrared spectra alone.", "Only a few kinds of bond are examined in naming a mode's motion, so it may also stretch others.", "The lines are at their harmonic, transverse frequencies. Stability away from Γ wasn't calculated. Intensities are areas, averaged over directions and for a mole of the formula as it's written. A relative one has the largest as 100, and is null where symmetry forbids the line. Brackets give the direction of the field that is absorbed. Only the main shares of the kinetic energy are given.", "The remaining notes are on the crystal's structure and ground state.", "In our tests on compounds of Rh, Ir, Pd, Pt or Au with oxygen or a halogen, the gap in r²SCAN was typically 30 to 50% narrower than HSE06's, which may itself be too wide."], "structure": {"cell": {"a": 11.636, "b": 6.207, "c": 5.277, "beta": 109.78}, "sites": [["Sr", "4i", 0.2788, 0, 0.8339], ["Pd", "2a", 0, 0, 0], ["Pd", "4h", 0, 0.2527, 0.5], ["O", "4i", 0.0931, 0, 0.4021], ["O", "4i", 0.4009, 0, 0.5453], ["O", "8j", 0.1002, 0.2219, 0.8909]], "relaxed_in": "r²SCAN", "starting_structure": "a calculated one from the Alexandria database"}, "values": {"infrared_active_lines": 18, "strongest_line_cm-1": 494, "its_intensity_km_per_mol": 1782, "total_intensity_km_per_mol": 7520, "highest_polar_longitudinal_frequency_cm-1": 655, "lines": [{"frequency_cm-1": 135, "symmetry": "Au (∥ b)", "relative_intensity": 5, "raman_active": false, "kinetic_energy": "Sr 63%, Pd 28%"}, {"frequency_cm-1": 136, "symmetry": "Bu (⊥ b)", "relative_intensity": 4, "raman_active": false, "kinetic_energy": "Sr 46%, O 28%, Pd 26%"}, {"frequency_cm-1": 138, "symmetry": "Bg", "relative_intensity": null, "raman_active": true, "kinetic_energy": "Sr 57%, Pd 30%"}, {"frequency_cm-1": 139, "symmetry": "Ag", "relative_intensity": null, "raman_active": true, "kinetic_energy": "Sr 96%"}, {"frequency_cm-1": 149, "symmetry": "Ag", "relative_intensity": null, "raman_active": true, "kinetic_energy": "Sr 98%"}, {"frequency_cm-1": 159, "symmetry": "Bu (⊥ b)", "relative_intensity": 8, "raman_active": false, "kinetic_energy": "Sr 53%, Pd 30%, O 18%"}, {"frequency_cm-1": 197, "symmetry": "Bg", "relative_intensity": null, "raman_active": true, "kinetic_energy": "Pd 42%, Sr 30%, O 28%"}, {"frequency_cm-1": 199, "symmetry": "Bu (⊥ b)", "relative_intensity": 14, "raman_active": false, "kinetic_energy": "Pd 47%, Sr 40%"}, {"frequency_cm-1": 219, "symmetry": "Bg", "relative_intensity": null, "raman_active": true, "kinetic_energy": "Pd 74%, O 17%"}, {"frequency_cm-1": 230, "symmetry": "Ag", "relative_intensity": null, "raman_active": true, "kinetic_energy": "O 98%"}, {"frequency_cm-1": 233, "symmetry": "Au (∥ b)", "relative_intensity": 4, "raman_active": false, "kinetic_energy": "Pd 79%"}, {"frequency_cm-1": 265, "symmetry": "Bu (⊥ b)", "relative_intensity": 1, "raman_active": false, "kinetic_energy": "O 51%, Pd 47%"}, {"frequency_cm-1": 277, "symmetry": "Bg", "relative_intensity": null, "raman_active": true, "kinetic_energy": "O 81%, Pd 17%"}, {"frequency_cm-1": 313, "symmetry": "Ag", "relative_intensity": null, "raman_active": true, "kinetic_energy": "Pd 70%, O 26%"}, {"frequency_cm-1": 320, "symmetry": "Au (∥ b)", "relative_intensity": 0, "raman_active": false, "kinetic_energy": "O 97%"}, {"frequency_cm-1": 333, "symmetry": "Bu (⊥ b)", "relative_intensity": 0, "raman_active": false, "kinetic_energy": "Pd 72%, O 27%"}, {"frequency_cm-1": 365, "symmetry": "Ag", "relative_intensity": null, "raman_active": true, "kinetic_energy": "O 84%, Pd 16%"}, {"frequency_cm-1": 382, "symmetry": "Bu (⊥ b)", "relative_intensity": 4, "raman_active": false, "kinetic_energy": "O 90%"}, {"frequency_cm-1": 415, "symmetry": "Bg", "relative_intensity": null, "raman_active": true, "kinetic_energy": "O 91%", "motion": "stretches Pd–O"}, {"frequency_cm-1": 452, "symmetry": "Bu (⊥ b)", "relative_intensity": 0, "raman_active": false, "kinetic_energy": "O 93%", "motion": "stretches Pd–O"}, {"frequency_cm-1": 459, "symmetry": "Au (∥ b)", "relative_intensity": 63, "raman_active": false, "kinetic_energy": "O 89%", "motion": "stretches Pd–O"}, {"frequency_cm-1": 459, "symmetry": "Ag", "relative_intensity": null, "raman_active": true, "kinetic_energy": "O 95%", "motion": "stretches Pd–O"}, {"frequency_cm-1": 494, "symmetry": "Bu (⊥ b)", "relative_intensity": 100, "raman_active": false, "kinetic_energy": "O 81%, Pd 19%", "motion": "stretches Pd–O"}, {"frequency_cm-1": 510, "symmetry": "Bg", "relative_intensity": null, "raman_active": true, "kinetic_energy": "O 92%", "motion": "stretches Pd–O"}, {"frequency_cm-1": 512, "symmetry": "Ag", "relative_intensity": null, "raman_active": true, "kinetic_energy": "O 98%", "motion": "stretches Pd–O"}, {"frequency_cm-1": 517, "symmetry": "Bg", "relative_intensity": null, "raman_active": true, "kinetic_energy": "O 82%, Pd 18%", "motion": "stretches Pd–O"}, {"frequency_cm-1": 522, "symmetry": "Au (∥ b)", "relative_intensity": 76, "raman_active": false, "kinetic_energy": "O 81%, Pd 19%", "motion": "stretches Pd–O"}, {"frequency_cm-1": 545, "symmetry": "Ag", "relative_intensity": null, "raman_active": true, "kinetic_energy": "O 99%", "motion": "stretches Pd–O"}, {"frequency_cm-1": 546, "symmetry": "Bu (⊥ b)", "relative_intensity": 55, "raman_active": false, "kinetic_energy": "O 88%", "motion": "stretches Pd–O"}, {"frequency_cm-1": 546, "symmetry": "Au (∥ b)", "relative_intensity": 12, "raman_active": false, "kinetic_energy": "O 92%", "motion": "stretches Pd–O"}, {"frequency_cm-1": 554, "symmetry": "Bg", "relative_intensity": null, "raman_active": true, "kinetic_energy": "O 96%", "motion": "stretches Pd–O"}, {"frequency_cm-1": 582, "symmetry": "Au (∥ b)", "relative_intensity": 14, "raman_active": false, "kinetic_energy": "O 97%", "motion": "stretches Pd–O"}, {"frequency_cm-1": 586, "symmetry": "Bu (⊥ b)", "relative_intensity": 17, "raman_active": false, "kinetic_energy": "O 90%", "motion": "stretches Pd–O"}, {"frequency_cm-1": 592, "symmetry": "Ag", "relative_intensity": null, "raman_active": true, "kinetic_energy": "O 99%", "motion": "stretches Pd–O"}, {"frequency_cm-1": 602, "symmetry": "Bu (⊥ b)", "relative_intensity": 44, "raman_active": false, "kinetic_energy": "O 80%, Pd 19%", "motion": "stretches Pd–O"}, {"frequency_cm-1": 631, "symmetry": "Ag", "relative_intensity": null, "raman_active": true, "kinetic_energy": "O 97%", "motion": "stretches Pd–O"}]}, "ground_state": {"method": "r²SCAN", "program": "dft", "energy_above_hull_meV_per_atom": 0, "magnetic_order": "none"}, "notes_on_the_results": {"notes": ["The Born charges, as means over directions and each element's atoms, are 2.74 for Sr, 3.08 for Pd and −1.84 for O. A line's dipole needn't follow from the mean Born charges, since their principal values run from 2.20 to 3.71 for Sr, from 0.93 to 5.37 for Pd and from −2.76 to −0.52 for O."]}, "run_times": {"this_property": ["r²SCAN DFPT Γ-point phonons, permittivity and Born charges with their ground state (13 atoms, 135 k-points, further k-points of its own for the field's response): 91 s on 16 vCPUs (Intel Xeon)."]}}